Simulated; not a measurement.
{"formula": "C24H26N4", "space_group": "P-1", "property": "orbital make-up of the electronic states", "method": {"name": "r²SCAN+rVV10, with Löwdin's projections of the states", "program": "our DFT code", "known_error": "In our tests on 61 crystals, our DFT code and VASP agreed within 0.05 eV on a centre and 1 point on a share nine times in ten, but another choice of orbitals often changes a share by 10 to 60% of itself, and typically moves a centre by 0.1 eV, or by 0.3 for an early metal's d and 0.7 for a metal's p."}, "notes": ["Our DFT code projects the states on free atoms' orbitals, made orthogonal by Löwdin's method, and our own script averages over energy, so counts and shares are approximate.", "A shell's centre is the mean energy of the middle 80% of its filled states, over all its element's atoms, and its marks are the means around their 10% and 90% points. Its count includes its share of the bonds, so a formally empty shell has one too.", "What a shell has below the lowest energy that is counted, as in the 2s bands of N, O and F, is left out, so its count can be short.", "Energies are from the valence-band top, and states are counted down to −12 eV. A shell may have gaps between its marks, so its centre is a mean and needn't be a level. Weight in a distant band can pull a mark far out, and the centre too.", "The shares of the highest filled and the lowest empty state are means over any states that are degenerate with them. Those within 0.3 eV can differ, since a flatter band nearby can outweigh that state.", "The rest of the states lies in shells that aren't named, such as most elements' outer s, or in no orbital, as between the atoms.", "The remaining notes are on the crystal's structure and ground state.", "In a crystal of molecules, the gap in r²SCAN+rVV10 was typically 35 to 45% narrower than by G₀W₀ in our tests."], "structure": {"cell": {"a": 7.476, "b": 7.639, "c": 9.391, "alpha": 101.61, "beta": 110.32, "gamma": 95.86}, "sites": [["C", "2i", -0.0003, -0.0017, 0.2073], ["C", "2i", 0.0494, 0.1732, 0.1974], ["C", "2i", 0.0941, 0.3584, 0.7651], ["C", "2i", 0.1014, 0.9457, 0.3451], ["C", "2i", 0.1734, 0.7269, 0.5017], ["C", "2i", 0.2473, 0.0826, 0.4663], ["C", "2i", 0.2815, 0.2539, 0.4437], ["C", "2i", 0.3232, 0.6071, 0.177], ["C", "2i", 0.3772, 0.7227, 0.1222], ["C", "2i", 0.4395, 0.8613, 0.0603], ["C", "2i", 0.4529, 0.0447, 0.1321], ["C", "2i", 0.4873, 0.8184, 0.9269], ["H", "2i", 0.0275, 0.7875, 0.9094], ["H", "2i", 0.0714, 0.3779, 0.8758], ["H", "2i", 0.1166, 0.0956, 0.8907], ["H", "2i", 0.0959, 0.4882, 0.7342], ["H", "2i", 0.1283, 0.5826, 0.4868], ["H", "2i", 0.153, 0.8046, 0.6046], ["H", "2i", 0.2357, 0.319, 0.7834], ["H", "2i", 0.2749, 0.5052, 0.2279], ["H", "2i", 0.3284, 0.7516, 0.5226], ["H", "2i", 0.3315, 0.057, 0.5772], ["H", "2i", 0.392, 0.3592, 0.5382], ["H", "2i", 0.4143, 0.0776, 0.234], ["H", "2i", 0.4788, 0.6771, 0.8716], ["N", "2i", 0.0614, 0.7755, 0.3599], ["N", "2i", 0.1878, 0.303, 0.3119]], "relaxed_in": "r²SCAN+rVV10", "starting_structure": "a measured one from the Crystallography Open Database"}, "values": {"filled_shells": {"C 2p": {"electrons_per_atom": 2.9, "centre_eV": -5.08, "lower_mark_eV": -9.3, "upper_mark_eV": -1.6}, "H 1s": {"electrons_per_atom": 0.7, "centre_eV": -6.0, "lower_mark_eV": -9.7, "upper_mark_eV": -3.3}, "N 2p": {"electrons_per_atom": 3.3, "centre_eV": -4.08, "lower_mark_eV": -8.7, "upper_mark_eV": -0.1}}, "shares_within_0.3_eV_of_the_valence_band_top_percent": {"N 2p": 56, "C 2p": 32, "H 1s": 11, "the rest": 1}, "shares_within_0.3_eV_of_the_conduction_band_bottom_percent": {"C 2p": 95, "H 1s": 1, "the rest": 4}, "shares_of_the_highest_filled_state_percent": {"N 2p": 56, "C 2p": 31, "H 1s": 11, "the rest": 1}, "shares_of_the_lowest_empty_state_percent": {"C 2p": 94, "H 1s": 1, "the rest": 5}}, "ground_state": {"method": "r²SCAN+rVV10", "program": "our DFT code", "energy_above_hull_meV_per_atom": 234, "magnetic_order": "none"}, "notes_on_the_results": {"notes": ["The remaining notes are on the crystal's structure and ground state.", "Its volume ends 7% smaller than in the measured structure from which it began. The calculation leaves out thermal and zero-point expansion."]}, "run_times": {"this_property": ["Our DFT code, r²SCAN+rVV10 single point with density of states (54 atoms, 48 k-points, 448-point k-mesh for the density of states): 89 s on 16 vCPUs (AMD EPYC)."]}}